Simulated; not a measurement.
{"formula": "Cu2HgGeTeSe3", "space_group": "Cm", "property": "Seebeck coefficient against doping and temperature", "of": {"carriers": "electrons"}, "method": {"name": "Boltzmann equation at a constant relaxation time, on HSE06's bands with spin–orbit coupling, as our own script fitted them to its levels and r²SCAN's", "program": "The DFT code and BoltzTraP2 26.3.1", "known_error": "In our tests on five undoped semimetals at 300 K, it had the wrong sign in two, and missed the measured coefficients by 8 to 79 μV/K, while it gave another, Fe₂VAl, a false gap of about 1 eV. In later tests with the DFT code on ScAs and WSi₂, whose bands overlap by over 1 eV, it had the right signs, and missed their small coefficients by up to 7 μV/K. In our tests on 16 doped crystals with gaps under 1 eV in r²SCAN, it missed 66 measured coefficients by 20 μV/K in the median, and nine in ten by under 70."}, "notes": ["BoltzTraP2 interpolated the bands from 409 k-points that symmetry leaves distinct, and misses further points near the edges by about 1 meV.", "The undoped values hang on the gap, and the coefficient above all on the assumption that electrons and holes have the same relaxation time. At 300 K they hold only for a perfect crystal, since a real one's defects can outnumber so few carriers.", "Each mass is that of one parabolic band with as many electrons and the same conductivity or Seebeck coefficient. Those are of the electrons alone, and count the undoped crystal's own among them.", "The values without an axis are for grains of all orientations side by side. In so low a symmetry the axes are the conductivity's principal ones, which are found anew at each doping and temperature.", "While one sign of carrier conducts, the coefficient depends on how the relaxation time changes with energy, and not on its length. The second set of values has scattering in proportion to the density of states, which in doped crystals missed measurements by more, nearly always falling short, and sometimes had the wrong sign.", "Doping only moves the Fermi level in the static crystal's bands, which is crude at 10²¹ per cm³. Phonon drag and polarons are left out, and whether the crystal can be so doped or so heated isn't calculated.", "The remaining notes are on the crystal's structure and ground state.", "r²SCAN+rVV10 puts Cu's and Ag's filled d levels too high, so such a compound's gap is typically 0.6 to 1.1 eV too narrow, and can close."], "caution": "Some of these results are doubtful; see the notes after them.", "structure": {"cell": {"a": 8.31, "b": 8.282, "c": 6.941, "beta": 126.05}, "sites": [["Cu", "4b", 0, 0.236, 0], ["Hg", "2a", 0.49, 0, 0.483], ["Ge", "2a", 0.9752, 0, 0.4796], ["Te", "2a", 0.3611, 0, 0.7716], ["Se", "2a", 0.8885, 0, 0.7549], ["Se", "4b", 0.3536, 0.2706, 0.2137]], "relaxed_in": "r²SCAN+rVV10", "starting_structure": "a calculated one from the Open Quantum Materials Database"}, "values": {"net_doping_per_cm3": [1e+18, 1e+19, 1e+20, 1e+21], "seebeck_coefficient_microvolt_per_K": {"300 K": [-161, -94, -36, null], "600 K": [-294, -168, -74, null], "900 K": [-225, -225, -111, null]}, "seebeck_coefficient_with_scattering_by_density_of_states_microvolt_per_K": {"300 K": [-85, 7, -8, null], "600 K": [-177, -36, -15, null], "900 K": [-184, -89, -24, null]}, "seebeck_coefficient_by_axis_microvolt_per_K": {"best conducting": {"300 K": [-150, -99, -39, null], "600 K": [-302, -176, -78, null], "900 K": [-224, -233, -114, null]}, "second": {"300 K": [-166, -91, -35, null], "600 K": [-282, -166, -72, null], "900 K": [-221, -225, -110, null]}, "third": {"300 K": [-170, -89, -34, null], "600 K": [-297, -160, -71, null], "900 K": [-232, -215, -107, null]}}, "conductivity_over_relaxation_time_1e18_per_ohm_m_s": {"300 K": [0.35, 2.2, 14, null], "600 K": [0.26, 2.0, 13, null], "900 K": [0.51, 1.8, 13, null]}, "conductivity_over_relaxation_time_by_axis_1e18_per_ohm_m_s": {"best conducting": {"300 K": [0.38, 2.5, 17, null], "600 K": [0.29, 2.2, 16, null], "900 K": [0.59, 2.1, 15, null]}, "second": {"300 K": [0.36, 2.2, 13, null], "600 K": [0.27, 2.0, 13, null], "900 K": [0.5, 1.8, 12, null]}, "third": {"300 K": [0.31, 2.0, 11, null], "600 K": [0.24, 1.8, 11, null], "900 K": [0.45, 1.6, 10, null]}}, "undoped_seebeck_coefficient_microvolt_per_K": {"300 K": -492, "600 K": -259, "900 K": -183}, "undoped_seebeck_coefficient_with_scattering_by_density_of_states_microvolt_per_K": {"300 K": -630, "600 K": -302, "900 K": -202}, "undoped_seebeck_coefficient_by_axis_microvolt_per_K": {"best conducting": {"300 K": -487, "600 K": -243, "900 K": -176}, "second": {"300 K": -448, "600 K": -235, "900 K": -168}, "third": {"300 K": -555, "600 K": -307, "900 K": -208}}, "undoped_conductivity_over_relaxation_time_1e18_per_ohm_m_s": {"300 K": 0.00059, "600 K": 0.066, "900 K": 0.43}, "undoped_conductivity_over_relaxation_time_by_axis_1e18_per_ohm_m_s": {"best conducting": {"300 K": 0.00068, "600 K": 0.072, "900 K": 0.5}, "second": {"300 K": 0.00061, "600 K": 0.068, "900 K": 0.42}, "third": {"300 K": 0.00047, "600 K": 0.057, "900 K": 0.38}}, "undoped_carriers_of_each_sign_per_cm3": {"300 K": 1300000000000000.0, "600 K": 2.1e+17, "900 K": 1.8e+18}, "fermi_level_above_the_conduction_band_bottom_eV": {"300 K": [0.04, 0.16, 0.38, null], "600 K": [-0.03, 0.12, 0.37, null], "900 K": [-0.06, 0.07, 0.34, null]}, "conductivity_mass_in_electron_masses": {"300 K": [0.081, 0.13, 0.21, null], "600 K": [0.11, 0.14, 0.21, null], "900 K": [0.15, 0.16, 0.22, null]}, "seebeck_mass_in_electron_masses": {"300 K": [0.068, 0.15, 0.26, null], "600 K": [0.11, 0.17, 0.28, null], "900 K": [0.17, 0.2, 0.29, null]}, "highest_power_factor_over_relaxation_time_1e10_W_per_m_K2_s": {"300 K": 2.2, "600 K": 8.1, "900 K": 17}, "doping_at_that_power_factor_per_cm3": {"300 K": 2e+19, "600 K": 2e+20, "900 K": 2e+20}, "seebeck_coefficient_at_that_power_factor_microvolt_per_K": {"300 K": -74, "600 K": -59, "900 K": -84}, "with_a_coefficient_of_at_least_100_microvolt_per_K": {"highest_power_factor_over_relaxation_time_1e10_W_per_m_K2_s": {"300 K": 1.7, "600 K": 7.2, "900 K": 16}, "doping_at_that_power_factor_per_cm3": {"300 K": 7e+18, "600 K": 5e+19, "900 K": 1e+20}, "seebeck_coefficient_at_that_power_factor_microvolt_per_K": {"300 K": -100, "600 K": -100, "900 K": -100}}, "gap_of_these_bands_eV": 0.38}, "ground_state": {"method": "r²SCAN+rVV10", "program": "dft", "energy_above_hull_meV_per_atom": 25, "magnetic_order": "none"}, "notes_on_the_results": {"notes": ["The bands are r²SCAN's, corrected by a fit to HSE06's own levels at 62 k-points. Near the edges the fit misses a point that is left out of it by about 25 meV, on average.", "The bands have a gap of 0.38 eV, against an overlap of 0.06 eV in r²SCAN with spin–orbit coupling. HSE06 was made self-consistent on a thin k-mesh, which can widen a narrow gap by about 0.05 eV.", "Within 0.3 eV of their bottom, the conduction bands have minima at Γ (one valley) and at the zone-boundary point k = (0, 1, 0) (one valley, 0.14 eV higher). Here k is in the reciprocal axes of the conventional cell. Near the valence band's top the fit misses one of HSE06's own levels by 69 meV. Valleys with a barrier of under 15 meV between them count as one.", "If the real crystal has a gap, even HSE06 may leave it too narrow or closed, since the structure was relaxed without one, which can move the bonds that set it.", "The undoped crystal's own electrons and holes change the coefficient by 10 μV/K or more up to 10¹⁸ per cm³ at 600 K and up to 10¹⁸ at 900 K, and the second set's often at heavier doping and lower temperature too. Those values hang on the gap, and on giving electrons and holes the same relaxation time.", "A null Seebeck coefficient at one doping is where the Fermi level would lie over 0.5 eV beyond the gap, which wasn't calculated.", "The highest power factor is sought among the dopings of 10¹⁷ to 10²¹ per cm³ that give the coefficient the carriers' own sign, and leave the Fermi level within 0.5 eV of the gap. At 600 and 900 K it is still rising at one of those limits. At 300, 600 and 900 K its coefficient is under 100 μV/K in size, so the carriers' own conduction of heat would leave a poor thermoelectric."]}, "run_times": {"this_property": ["r²SCAN single point (8 atoms, 60 k-points): 14 s on 4 vCPUs (AMD EPYC).", "r²SCAN single point (8 atoms, 420 k-points): 17 s on 16 vCPUs (AMD EPYC).", "r²SCAN single point with band energies, 2 runs (8 atoms, 245 k-points): 28 s (bands at 294 k-points) and 62 s (bands at 1,052 k-points) on 16 vCPUs (AMD EPYC).", "r²SCAN single point with band energies, 2 runs (8 atoms, 245 k-points): 32 s (bands at 9 k-points) and 44 s (bands at 11 k-points) on 4 vCPUs (AMD EPYC).", "r²SCAN+SOC single point with band energies, 10 runs (8 atoms, 245 k-points): from 43 s (bands at 8 k-points) to 81 s (bands at 86 k-points) on 16 vCPUs (AMD EPYC), summing to 11 min.", "Gaussian-process model of a hybrid's correction to the bands, 5 runs: 2 to 4 s each on 4 vCPUs (Intel Xeon), summing to 14 s.", "HSE06+SOC single point with band energies, 4 runs (8 atoms, 16 k-points, light settings): from 2.9 min (bands at 12 k-points) to 3.8 min (bands at 18 k-points) on 16 vCPUs (AMD EPYC), summing to 13 min.", "BoltzTraP2, band interpolation and Boltzmann transport (8 atoms, 8 bands, 409 irreducible k-points): 16 s on 4 vCPUs (Intel Xeon).", "BoltzTraP2, band interpolation and search for valleys (8 atoms, 8 bands, 409 irreducible k-points): 16 s on 4 vCPUs (Intel Xeon).", "Together these used 7.0 vCPU-hours."]}}